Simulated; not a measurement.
{"formula": "Sr2LaMg9", "space_group": "R-3m", "property": "Bader charges", "method": {"name": "r²SCAN, with Bader's analysis of the density", "program": "our DFT code", "known_error": "In our tests on over 100 crystals, our DFT code's and VASP's mean charges of an element differed by 0.01 e in the median, and by about 0.3 e at most, in perchlorates, where our DFT code's match a calculation with all the electrons."}, "notes": ["Sites are numbered by element in the order of the structure's list, and are given only where an element's atoms differ by 0.05 e or more.", "A Bader charge is not an oxidation state: in a salt it's usually smaller, and in an alloy it also counts how the atoms share the space.", "Our own script averages the atoms' charges, and gives any maximum of the density on a bond between two like atoms of a non-metal or metalloid to those atoms.", "Electrons between the atoms, as in an electride, count as an atom's unless the density has a maximum there."], "values": {"mean_charges_e": {"Sr": 1.19, "La": 1.13, "Mg": -0.39}, "charges_of_unlike_sites_e": {"Mg1": -0.55, "Mg2": -1.09, "Mg3": -0.13}, "mean_basin_volumes_Å3": {"Sr": 23.9, "La": 32.4, "Mg": 29.5}}, "structure": {"cell": {"a": 6.269, "c": 30.446}, "sites": [["Sr", "6c", 0, 0, 0.1418], ["La", "3a", 0, 0, 0], ["Mg", "3b", 0, 0, 0.5], ["Mg", "6c", 0, 0, 0.3337], ["Mg", "18h", 0.1661, 0.8339, 0.2524]], "relaxed_in": "r²SCAN", "starting_structure": "a calculated one from the Alexandria database"}, "ground_state": {"method": "r²SCAN", "program": "our DFT code", "energy_above_hull_meV_per_atom": 30, "magnetic_order": "none"}, "run_times": {"this_property": ["Our DFT code, r²SCAN single point with Bader charges (12 atoms, 256 k-points): 30 s on 4 vCPUs (AMD EPYC)."]}}